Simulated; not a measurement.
{"step": "Ni(cyclo[CCHCHCHCH])(Cp)* → Ni(Cp)* + cyclo[CCHCHCHCH]*", "abbreviations": {"Cp": "cyclopentadienyl, C5H5"}, "face": "NiSi(111)", "about": "Part of a network of reactions for the thermal atomic layer deposition of NiSi on itself. The slab was cut from the crystal at rev-vdW-DF2's lattice (a = 5.156, b = 3.364, c = 5.600 Å), and is 8.2 Å thick, with its lowest 57% of atoms held and Ni and Si outermost. In rev-vdW-DF2 it had the lowest surface energy, by only 1 to 3%, of 39 endings of 9 low-index faces that aren't polar, each in its smallest cell, at chemical potentials midway between those of the film's equilibria with its two neighbouring solids. In rev-vdW-DF2's tests of this slab with Cl, CO and an adatom, a finer k-mesh than the energies' moved an energy of adsorption by up to 0.01 eV (0.8%), a wider cell (where the site was the same) by 0.009 eV (0.7%), and more held layers by 0.03 eV (2.3%), where the percentages are of those energies' mean size.", "method": "Plane-wave PAW DFT in our DFT code. rev-vdW-DF2 made the structures and vibrations, from starts that learned potentials proposed, and r²SCAN+rVV10, optB88-vdW and RPBE are single points on those structures. optB88-vdW is close kin to rev-vdW-DF2, so their agreement shows little, and RPBE has no dispersion, so it binds large fragments too weakly. A star marks what is adsorbed. Each fragment is alone in its cell on a clean face, where a film that grows is crowded and rough. Energies are electronic, with no zero-point energy unless they say so. The slab is Ni56Si64, with its lowest 68 atoms held, in a cell of 1.54 nm² by 25 Å, with a dipole correction. Its k-mesh is 2×2 shifted for structures and 3×3 shifted for energies, which are extrapolated from a Gaussian smearing of 0.2 eV. Each energy had a search for lower electronic states. rev-vdW-DF2's also tested for a magnet, and the other methods have spin only where it found one. Wavenumbers are with the slab held still, so by the reduced mass the stretch of a bond to one of its atoms is too low, by up to about half where that atom is much the lighter. Reactants and products are each at their lowest found, and apart, from runs that aren't among those timed here. Atoms count as bonded within 1.22 times the sum of their covalent radii plus 0.1 Å, and hollows of different stacking aren't told apart.", "search": "The learned potential PET-MAD began 32 scans, and refined the lowest, which it also tried at 24 other places. Another learned potential climbed from 32 copies of the lowest tops. DFT tried 1 of the lowest paths, and a lower one may exist. Moves between sites and conformers are taken to be faster than the step. One calculator jumped between all these structures, which is the likely cause of any warning on its trajectory's energy.", "known_errors": ["Against 15 barriers of small molecules on Ru, Rh, Ir and NiAl, derived from measurements (three are those of functionals that match molecular beams, one of them RPBE), the mean absolute error was 0.41 eV (46% of the mean size) in rev-vdW-DF2, 0.50 (55%) in r²SCAN+rVV10, 0.35 (39%) in optB88-vdW and 0.16 (18%) in RPBE. On average rev-vdW-DF2 put the 7 from the gas 0.56 eV (77%) too low, the 5 splittings on the surface 0.29 eV (31%) too low and the 3 recombinations 0.28 eV (22%) too high. In rev-vdW-DF2, 29 differences between them of over 0.2 eV (0.87 on average) were 58% off, and 86% had the right sign. So rev-vdW-DF2 missed our pass mark (0.2 eV and 25%, with differences under 50% off and 85% right in sign). RPBE met it. Trends between faces are barely tested. No measured case had a halogen, a precursor or a large ligand, or was on Mo or a silicide.", "In all 26 whole reactions that were checked against tabulated enthalpies (of metal halides, carbonyls and RuO₄), all four methods put the way from the gaseous precursor to the film too far uphill, by a mean 1.6 to 1.9 eV a molecule (47% to 57% of the mean size). Their spread doesn't show this error, and how it's shared among the steps is unknown.", "A random 162 steps were searched again on PET-MAD alone, about three times as hard and from another seed. In rev-vdW-DF2 its top was over 0.1 eV lower (about 14% of a typical barrier) in 24, and that much higher in 11. Only 10 of the lower ones were converged saddles that lead to the products, and those were at most 0.5 eV lower.", "As a test of the program alone, VASP made r²SCAN+rVV10 single points on the same structures for 1099 steps of smaller fragments without spin. Its barriers differed from our DFT code's by a mean 0.004 eV (0.6% of their mean size), and by at most 0.03."], "outcome": "The top is a saddle that was converged on DFT's forces, with a negative curvature along its mode. DFT relaxations from its two sides gave the structures before and after it. Those could stop at 0.05 eV/Å, so either may be a shelf and no true minimum.", "top_above_the_reactants_eV": {"rev-vdW-DF2": 0.06, "r²SCAN+rVV10": 0.07, "optB88-vdW": 0.02, "RPBE": -0.01, "range": "0.08 eV, of values near zero (0.05 eV without RPBE)"}, "reaction_energy_eV": {"rev-vdW-DF2": -0.51, "r²SCAN+rVV10": -0.65, "optB88-vdW": -0.42, "RPBE": -0.65, "range": "0.23 eV, 41% of their mean size (0.23 eV without RPBE)", "signs": "agree"}, "rates": {"about": "By transition-state theory, at kT/h over the highest in free energy of the top and the two sides, with no tunnelling, diffusion or count of equivalent paths. Where two fragments meet, a constant is per site, and is to be multiplied by both coverages. The adsorbate's atoms vibrate harmonically on a rigid slab, with imaginary modes and those under 50 cm⁻¹ raised to that, which understates the entropy of what is loosely bound.", "°C": [200, 300, 400], "forward": {"rev-vdW-DF2_zero_point_change_to_the_top_eV": -0.01, "rev-vdW-DF2_prefactor_over_the_top_at_300_°C_per_s": "3.0e+12", "log10_rate_constant_per_s": {"rev-vdW-DF2": [11.9, 12.0, 12.1], "r²SCAN+rVV10": [11.8, 11.9, 12.0], "optB88-vdW": [12.3, 12.4, 12.4], "RPBE": [12.7, 12.6, 12.6], "range": [0.9, 0.7, 0.6], "range_without_RPBE": [0.5, 0.5, 0.4]}}, "backward": {"rev-vdW-DF2_zero_point_change_to_the_top_eV": -0.06, "rev-vdW-DF2_prefactor_over_the_top_at_300_°C_per_s": "1.8e+12", "log10_rate_constant_per_s": {"rev-vdW-DF2": [6.8, 7.7, 8.4], "r²SCAN+rVV10": [5.1, 6.4, 7.3], "optB88-vdW": [8.1, 8.8, 9.4], "RPBE": [5.9, 7.1, 7.9], "range": [3.0, 2.4, 2.1], "range_without_RPBE": [3.0, 2.4, 2.1]}}}, "in_rev-vdW-DF2": {"apart": {"Ni(cyclo[CCHCHCHCH])(Cp)*": "Ni to 3 Si; C to 1 Si (×3)", "Ni(Cp)*": "Ni to 1 Ni and 3 Si", "cyclo[CCHCHCHCH]*": "C to 1 Ni and 1 Si; C to 1 Si"}, "along_the_path": {"before": {"eV_against_the_top_on_the_structures_mesh": -0.06, "parting_Ni1–C12_Å": 2.18, "bonded": "Ni to 3 Si; C to 1 Si (×3)"}, "top": {"eV_against_the_top_on_the_structures_mesh": 0.0, "parting_Ni1–C12_Å": 2.81, "bonded": "Ni to 1 Ni and 3 Si; C to 1 Si (×3)"}, "after": {"eV_against_the_top_on_the_structures_mesh": -0.01, "parting_Ni1–C12_Å": 3.12, "bonded": "Ni to 3 Si; C to 1 Si (×3)"}}, "at_the_top": {"bonds_to_the_slab_Å": {"Ni1–Si(s)": [2.23, 2.25, 2.35], "Ni1–Ni(s)": [2.77], "C6–Si(s)": [1.99], "C12–Si(s)": [1.9], "C19–Si(s)": [1.96]}, "own_bonds_Å": {"C2–C4": 1.36, "C4–C6": 1.49, "Ni1–C8": 2.28, "C6–C8": 1.5, "Ni1–C10": 2.11, "C2–C10": 1.46, "C8–C10": 1.4, "C12–C13": 1.38, "C13–C15": 1.44, "C15–C17": 1.37, "C12–C19": 1.51, "C17–C19": 1.48}, "bader_charge_e": -2.0, "bader_charges_e": {"Ni1": -0.18, "C2": -0.03, "C4": -0.04, "C6": -0.55, "C8": -0.1, "C10": -0.13, "C12": -0.7, "C13": -0.04, "C15": -0.03, "C17": -0.04, "C19": -0.58}, "work_function_eV": {"clean": 4.92, "with_it": 4.25}, "d_band_centre_of_the_bonded_atoms_when_clean_eV": -1.9, "largest_move_of_a_slab_atom_Å": 0.27, "wavenumbers_cm-1": "43 75 86 93 121 138 155 174 191 197 201 267 271 299 334 541 551 622 631 721 722 735 785 801 806 831 847 853 895 901 911 911 944 972 976 994 1002 1038 1055 1086 1091 1146 1180 1218 1253 1343 1346 1371 1391 1502 1507 2894 2935 3054 3088 3106 3110 3111 3125 3129", "structure_Å": "Ni1 0.00 0.00 0.97; C2 0.47 -2.10 3.09; H3 1.44 -2.11 3.59; C4 -0.19 -3.19 2.60; H5 0.16 -4.22 2.62; C6 -1.46 -2.76 1.94; H7 -2.37 -3.23 2.34; C8 -1.48 -1.28 2.15; H9 -2.39 -0.69 2.06; C10 -0.33 -0.90 2.85; H11 -0.19 0.05 3.38; C12 2.56 0.98 1.57; C13 2.82 1.94 2.53; H14 2.31 2.90 2.61; C15 3.95 1.55 3.34; H16 4.37 2.13 4.16; C17 4.41 0.34 2.90; H18 5.24 -0.24 3.32; C19 3.57 -0.12 1.77; H20 3.11 -1.10 1.97; Si(s) -1.58 0.27 -0.61; Ni(s) -0.37 2.37 -0.43; Si(s) 1.66 1.30 -0.07; Si(s) 1.15 -1.37 -0.36; Si(s) -1.41 -3.41 0.06; Si(s) 4.35 -0.43 0.01"}}, "notes": ["Whatever has over nine atoms other than H is in a wider cell than the rest. Each energy is taken against its own cell's clean slab."], "doubts": ["Some of these results are doubtful; see the notes after them."], "notes_on_the_results": {"doubts": ["On a rigid slab the saddle has no imaginary mode, so its lowest one is left out of the rates."]}, "run_times": ["a search for a fragment's poses with the learned potential PET-MAD (140 atoms): 1,748 s on 16 vCPUs (AMD EPYC).", "a search for a step's saddles with the learned potential PET-MAD (140 atoms): 2,397 s on 16 vCPUs (AMD EPYC).", "rev-vdW-DF2 search for a saddle and its ends in our DFT code, with the learned potential PET-MAD choosing the steps (140 atoms): 661 s on 16 vCPUs (AMD EPYC).", "rev-vdW-DF2 relaxation of a slab in our DFT code (120 atoms): 55 s on 16 vCPUs (AMD EPYC).", "rev-vdW-DF2 single point on a slab in our DFT code, with a search for lower electronic states, 3 runs (120 to 140 atoms): 33 to 584 s each on 16 vCPUs (AMD EPYC).", "r²SCAN+rVV10 single point on a slab in our DFT code, with a search for lower electronic states, 2 runs (120 to 140 atoms): 368 to 370 s each on 16 vCPUs (AMD EPYC).", "optB88-vdW single point on a slab in our DFT code, with a search for lower electronic states, 2 runs (120 to 140 atoms): 115 to 126 s each on 16 vCPUs (AMD EPYC).", "RPBE single point on a slab in our DFT code, with a search for lower electronic states, 2 runs (120 to 140 atoms): 63 to 73 s each on 16 vCPUs (AMD EPYC).", "searches for saddles and their ends with a learned potential, and not DFT (140 atoms): 28 s on one shared H100.", "rev-vdW-DF2 force constants of an adsorbate by finite differences in our DFT code, 4 runs (140 atoms): 1,015 to 1,468 s each on 16 vCPUs (AMD EPYC)."]}